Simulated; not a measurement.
{"formula": "Li2CrUSe4", "space_group": "P2/m", "property": "magnetic ground state among collinear orders", "method": {"name": "r²SCAN", "program": "dft", "known_error": "On compounds of Ce, Yb and the actinides in our tests, it told rightly whether a magnet has a net moment or is an antiferromagnet in 29 of 41, and gave moments to 30 of 43 that have no magnetic order. Its competing phases and elements may have used any of our builds. Put on one zero, their energies agreed within 0.13 meV per atom in nine of ten, but about one magnetic run in fifty ended in another state."}, "notes": ["The moments are spins alone, and a site's is that within a sphere whose radius is about 0.4 of its atom's shortest bond.", "A label such as Se1 counts that element's sites, in the structure's order.", "The values with spin–orbit coupling rest on a further run, with no atom moved and the spins started along c. All the others leave it out. A small change in an actinide's spin doesn't show that the coupling matters little.", "The polarisation is averaged over about 0.1 eV.", "A partly filled 5f shell has several states in r²SCAN, and a calculation can end in one that is up to 0.1 eV per atom above the lowest, with another gap and another ranking of the magnetic orders.", "The moments on uranium are the spins alone, without the orbital moment, which opposes the spin and is usually as large or larger. The real moments on uranium, and their order, may be quite different, or they may vanish.", "Without a U, r²SCAN can turn an insulating sulfide or selenide with moments into a metal, as r²SCAN did GaV₄S₈ in our tests, though most such metals had no gap in HSE06 either.", "r²SCAN can give a metal moments that are too large, or that the real one lacks, and can choose the wrong order."], "caution": "Some of these results are doubtful; see the notes after them.", "values": {"magnetic_order": "ferromagnetic", "kind_of_order_is_decided_in_this_method": false, "net_moment_μB_per_formula_unit": 6.0, "magnetisation_T": 0.41, "site_moments_μB": {"Cr": 3.44, "U": 2.27, "Se1": -0.1, "Se2": -0.07}, "spin_polarisation_at_fermi_level_percent": 100, "whole_band_gap_of_the_insulating_spin_eV": 2.41, "with_spin_orbit": {"sizes_of_spin_moments_μB": {"Cr": 3.46, "U": 2.12}, "net_spin_moment_μB_per_formula_unit": 5.9}, "without_it_on_the_same_k_points": {"sizes_of_spin_moments_μB": {"Cr": 3.44, "U": 2.27}, "net_spin_moment_μB_per_formula_unit": 6.0}, "list_of_orders": [{"order": "parallel spins", "energy_meV_per_magnetic_atom": 0}, {"order": "spins opposed in none of the Cr–U pairs at 3.90 Å, none of the Cr–Cr pairs at 3.98 Å and half at 6.82 Å", "energy_meV_per_magnetic_atom": 2.3}, {"order": "spins opposed in none of the Cr–U pairs at 3.90 Å, none of the Cr–Cr pairs at 3.98 Å and all at 6.82 Å", "energy_meV_per_magnetic_atom": 4.9}, {"order": "Cr opposed to U (spins opposed in all of the Cr–U pairs at 3.90 Å, none of the Cr–Cr pairs at 3.98 Å and none at 6.82 Å)", "energy_meV_per_magnetic_atom": 110}]}, "structure": {"cell": {"a": 6.703, "b": 3.976, "c": 6.824, "beta": 108.52}, "sites": [["Li", "1a", 0, 0, 0], ["Li", "1e", 0.5, 0.5, 0], ["Cr", "1f", 0, 0.5, 0.5], ["U", "1g", 0.5, 0, 0.5], ["Se", "2m", 0.2251, 0, 0.7375], ["Se", "2n", 0.2319, 0.5, 0.2472]], "relaxed_in": "r²SCAN", "starting_structure": "a calculated one from the Alexandria database"}, "ground_state": {"method": "r²SCAN", "program": "dft", "energy_above_hull_meV_per_atom": 45}, "notes_on_the_results": {"notes": ["By their coarse meshes of k-points, the list's energies can be several meV off.", "The magnetic order is undecided, since the lowest states are too close to rank with confidence. One of them has opposed spins and no net moment, and the values are for another.", "This is the lowest state found from 11 collinear starts. The list's distances and energies, per Cr or U atom, are from rougher runs with fewer k-points, on the structure relaxed from parallel spins. With the full k-points, and relaxed only where that promised a gain, the best other state of short period (spins opposed in none of the Cr–U pairs at 3.90 Å, none of Cr–Cr at 3.98 Å and all at 6.82 Å) lies 4.7 meV per Cr or U atom higher. An order that turns over less often, as with two layers up and two down, or unevenly, as with one spin in four, lies closer to parallel spins, at +2.2 meV per Cr or U atom with the full k-points, but isn't counted as the best other state. The list leaves out further states, from +64 up.", "It is a half-metal, with its gap in the minority spin. r²SCAN puts the filled 5f levels of uranium too high and the empty ones too low, which can close a gap, and then makes its magnetic order and spin polarisation unreliable."]}}